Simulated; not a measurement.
{"formula": "Y2TaRuSi2", "space_group": "P-4m2", "property": "a calculation that gave no result", "of": {"calculation": "magnetocrystalline anisotropy", "settings": {"functional": "r2SCAN", "self-consistent": false}}, "method": {"name": "magnetocrystalline anisotropy, for the crystal as relaxed in r²SCAN", "program": "dft"}, "notes": ["The remaining notes are on the crystal's structure and ground state.", "r²SCAN can give a metal moments that are too large, or that the real one lacks, and can choose the wrong order."], "structure": {"cell": {"a": 3.953, "c": 7.526}, "sites": [["Y", "2g", 0, 0.5, 0.3477], ["Ta", "1a", 0, 0, 0], ["Ru", "1b", 0.5, 0.5, 0], ["Si", "2g", 0, 0.5, 0.7748]], "relaxed_in": "r²SCAN", "starting_structure": "a calculated one from the Open Quantum Materials Database"}, "ground_state": {"method": "r²SCAN", "program": "dft", "energy_above_hull_meV_per_atom": 75, "magnetic_order": "antiferromagnetic"}, "notes_on_the_results": {"notes": ["The anisotropy is not settled, since the spins' response to spin–orbit coupling could not be solved."]}, "run_times": {"this_calculation": ["r²SCAN single point with force-theorem magnetic anisotropy, stopped by an error (12 atoms, 200 k-points, spin-polarised): 52 s on 16 vCPUs (AMD EPYC)."]}}